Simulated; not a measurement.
{"formula": "SrGa2TiO6", "space_group": "C2/c", "property": "orbital make-up of the electronic states", "method": {"name": "r²SCAN, with Löwdin's projections of the states", "program": "our DFT code", "known_error": "In our tests on 61 crystals, our DFT code and VASP agreed within 0.05 eV on a centre and 1 point on a share nine times in ten, but another choice of orbitals often changes a share by 10 to 60% of itself, and typically moves a centre by 0.1 eV, or by 0.3 for an early metal's d and 0.7 for a metal's p."}, "notes": ["Our DFT code projects the states on free atoms' orbitals, made orthogonal by Löwdin's method, and our own script averages over energy, so counts and shares are approximate.", "A shell's centre is the mean energy of the middle 80% of its filled states, over all its element's atoms, and its marks are the means around their 10% and 90% points. Its count includes its share of the bonds, so a formally empty shell has one too.", "What a shell has below the lowest energy that is counted, as in the 2s bands of N, O and F, is left out, so its count can be short.", "Energies are from the valence-band top, and states are counted down to −12 eV, or −17 for Ga 4s. A shell may have gaps between its marks, so its centre is a mean and needn't be a level. Weight in a distant band can pull a mark far out, and the centre too.", "The shares of the highest filled and the lowest empty state are means over any states that are degenerate with them. Those within 0.3 eV can differ, since a flatter band nearby can outweigh that state.", "The rest of the states lies in shells that aren't named, such as most elements' outer s, or in no orbital, as between the atoms. At the lowest empty state it is so large that the named shells are a poor description. Most metals' empty p shells aren't projected on, so their neighbours' counts and shares take in part of that weight.", "The empty d shell of Sr is projected on for the shares, and not for the counts.", "The d shell of Sr is wide enough to take in part of the neighbours' states, so its weight in the filled states can be too high.", "The remaining notes are on the crystal's structure and ground state.", "In a wide-gap oxide of Ti, V, Nb, Ta, Mo or W, the gap in r²SCAN is typically 0 to 15% below the measured edge of absorption, by our tests."], "structure": {"cell": {"a": 8.935, "b": 11.203, "c": 6.217, "beta": 115.97}, "sites": [["Sr", "4e", 0, 0.1083, 0.25], ["Ga", "8f", 0.1291, 0.4249, 0.1645], ["Ti", "4e", 0, 0.8032, 0.25], ["O", "8f", 0.0945, 0.2684, 0.0414], ["O", "8f", 0.1224, 0.4471, 0.4636], ["O", "8f", 0.1312, 0.0876, 0.697]], "relaxed_in": "r²SCAN", "starting_structure": "a calculated one from the Alexandria database"}, "values": {"filled_shells": {"Ga 4s": {"electrons_per_atom": 0.5, "centre_eV": -5.3, "lower_mark_eV": -6.0, "upper_mark_eV": -3.6}, "Ga 4p": {"electrons_per_atom": 0.7, "centre_eV": -3.12, "lower_mark_eV": -4.4, "upper_mark_eV": -1.4}, "Ti 3d": {"electrons_per_atom": 2.1, "centre_eV": -2.61, "lower_mark_eV": -4.2, "upper_mark_eV": -1.2}, "O 2p": {"electrons_per_atom": 5.0, "centre_eV": -1.93, "lower_mark_eV": -4.3, "upper_mark_eV": -0.4}}, "shares_within_0.3_eV_of_the_valence_band_top_percent": {"O 2p": 95, "Sr 4d": 1, "Ti 3d": 1, "Ga 4p": 1, "the rest": 3}, "shares_within_0.3_eV_of_the_conduction_band_bottom_percent": {"Ti 3d": 75, "O 2p": 12, "Ga 4s": 4, "Sr 4d": 2, "Ga 4p": 1, "the rest": 6}, "shares_of_the_highest_filled_state_percent": {"O 2p": 97, "the rest": 3}, "shares_of_the_lowest_empty_state_percent": {"Ga 4s": 17, "O 2p": 6, "Ti 3d": 5, "Sr 4d": 3, "Ga 4p": 1, "the rest": 68}}, "ground_state": {"method": "r²SCAN", "program": "our DFT code", "energy_above_hull_meV_per_atom": 105, "magnetic_order": "none"}, "run_times": {"this_property": ["Our DFT code, r²SCAN single point with density of states, 2 runs (20 atoms, 80 k-points, 810-point k-mesh for the density of states): 27 s each on 16 vCPUs (AMD EPYC).", "Of these, the runs added for the analysis of the shells (methods run: r²SCAN) used 7.2 vCPU-minutes.", "Of these, the runs added for the analysis of the band edges (methods run: r²SCAN) used 7.2 vCPU-minutes.", "A calculation may also rest on runs that weren't added for it."]}}